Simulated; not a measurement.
{"property": "core-level binding energies and their shifts (XPS)", "surface": "bare Si(100), with buckled dimers (p(2×2))", "species": "SiH2(NEt2)2 (bis(diethylamino)silane), after a reaction on the surface. It is split into C4H12NSi (bonded to the surface's Si) and C4H10N (bonded to the surface's Si). Within the adsorbate 1 Si–N bond opened.", "structure_from": "r²SCAN+rVV10 in our DFT code relaxed it, after a search with a learned potential. That search was for the whole adsorbate and met this product on the way, so other products may lie lower, and the barrier to it wasn't calculated. In that functional it lies at -3.21 eV from the clean slab and the free adsorbate.", "series": ["Core levels of the products of the adsorption of the disubstituted silanes, SiH2X2, on bare Si(100), with buckled dimers (p(2×2)), changing the group X", "Core levels of the products of the adsorption of SiH2(NEt2)2 on the bare (100) faces of group IV, changing the crystal", "Core levels of the products of the adsorption of SiH2(NEt2)2 on Si(100), changing how the surface is ended"], "slab": "The slab was cut from the bulk crystal, with 7 atomic layers and an H-capped back. The lowest 2 layers and their H are held. Its pattern was then repeated in a wider cell. Here its cell has 113 Si, 54 H, 8 C and 2 N in all, on 2.36 nm², which makes 0.42 of the added species per nm². The p(2×2) buckling stands in for the real face's closely related c(4×2).", "definition": "A binding energy is the energy that takes one electron out of that atom's core shell, with the other electrons relaxed and the nuclei held, as in the main line of an X-ray photoelectron spectrum (XPS). It counts from the clean face's vacuum level, with the substrate's own lines held where they are on the clean face, as spectra are aligned in practice. A measured spectrum counts from the sample's Fermi level, and so lies several eV lower, so it's the distances between the lines here, the substrate's included, that compare with one. A shift is this line less the other, so that a positive one is a higher binding energy. Its initial-state part is the change in the depth of the shell's Kohn–Sham level without a hole, and its final-state part is the rest, which is negative where the hole is better screened. Satellites, multiplets and vibrations are left out.", "method": "Plane-wave PAW DFT in VASP 6.6.1, in r²SCAN, HSE06 and PBEsol, all on that one structure, with a cutoff of 450 eV, real-space projectors, Gaussian smearing of 0.05 eV, a shifted 2×2 mesh, and the Coulomb kernel cut off across the vacuum. The PAW files are Si_GW, H, C and N_GW. Each energy is the difference of two self-consistent total energies, with and without the hole (ΔSCF). The hole is spherical and has no spin, and the rest of the core is frozen. The runs have no spin. The electron leaves the slab. Our own classical correction turns the thin slab, with a hole in every cell, into a thick solid with one hole. It treats the hole as a charge in a layered dielectric (after Komsa and Pasquarello, Phys. Rev. Lett. 110, 095505, 2013), whose permittivity is the slab's own answer to a field in r²SCAN. With a hole the bands' fillings are held, with few or no empty bands, so VASP's warnings of too few bands and of their order are expected. The energy is minimised until a step gains under 3 meV, or for at most 16 steps (twice, if those still gain over 30), in PBEsol from the ground state's orbitals, and then in each other functional from the last one's. That aims at the state which grows out of the ground state, though where the hole pulls an empty level down, electrons can drift into it. HSE06 took one point of that mesh, plus r²SCAN's change from there to the whole mesh. Charges are Bader's, from critic2, and count the hole's own. They're only a rough guide to a shift, since a hole makes its atom's basin swell, and the border between two atoms of one element moves easily. So a species' gain of Bader electrons overstates what the hole draws from the slab, most of all where its atom is bonded to the surface. A bond here is a distance within about 0.4 Å of the sum of two covalent radii. For H that is 0.3 Å, so a line's fragment may be named without an H that bridges to the surface.", "scale": "The calculation gives only differences, so each functional is made to match one measured line of each element, which no shift depends on: Si 2p3/2 at 107.1 eV in SiH4 gas (our estimate from the 107.3 eV that Ozaki et al., 2016 give for Si 2p, which we take for the doublet's centre); N 1s at 405.52 eV in NH3 gas (as given by Jana and Herbert, 2023); C 1s at 290.84 eV in CH4 gas (as given by Wang and Chong, 2025).", "known_errors": "Our lab check was on bare and ended faces of Si, Ge, diamond and SiC, small organic molecules on Si and Ge, and bare III–V faces. r²SCAN missed 31 measured shifts between two lines of one element in one sample by 0.12 eV on average, or 25% of their mean size (HSE06 by 0.12 eV and PBEsol by 0.14 eV), and by 0.6 at most, and had the right sign in 24 of the 25 of 0.2 eV or more. It missed 6 distances between lines of unlike elements by 0.17 eV on average, or 0.06% (HSE06 by 0.16 eV and PBEsol by 0.24 eV), and by 0.3 at most. In a change of those from one species or surface to another it missed by 0.23 eV, or 25% of the changes' mean size. That met our own marks. It had no case like this one, with such a species on this sort of substrate, so these values' errors may be larger. On the molecules by which we chose the PAW files, r²SCAN's shifts differed on average from those of all-electron PySCF, whose whole core relaxes, by 0.18 eV for Si (7%; 6 molecules; 0.11 eV in the final-state part alone), 0.04 eV for N (1%; 8 molecules; 0.02 eV in the final-state part alone) and 0.05 eV for C (1%; 10 molecules; 0.03 eV in the final-state part alone). In tests on a few insulators and semiconductors, a line moved by 0.03 eV on average and 0.16 at most with the holes twice as far apart, at the same coverage (21 holes, in PBEsol); by 0.03 eV on average and 0.10 at most with a thicker slab (9 holes, in PBEsol); by 0.01 eV on average and 0.08 at most with a finer k-mesh (15 holes, in PBEsol); by 0.03 eV on average and 0.13 at most with a cutoff of 600 eV and exact projectors (9 holes, in r²SCAN). No shift of a surface species from a free molecule was checked against measurements, and such a one also has the error of the face's vacuum level. The lines are for this coverage, and include the field of the species in the other cells. In three PBEsol tests outside metals, a quarter of the coverage moved a line by 0.14 to 0.37 eV, or 14 to 27% of the species' change to the vacuum level. A line also depends on its structure: bonds 0.02 Å shorter moved one molecule's Hf 4f by 0.22 eV.", "substrate": {"about": "Its own lines are of a hole on one atom near the clean slab's middle, which is only 4 Å under its outermost atoms, moved by their initial-state shifts to the mean of that element's atoms there.", "binding_energy_eV": {"Si 2p3/2": {"r²SCAN": 104.24, "HSE06": 104.29, "PBEsol": 104.34}}, "standard_deviation_of_those_atoms'_levels_in_r²SCAN_eV": {"Si": 0.17}, "electronic_permittivity_in_the_slab's_middle_in_r²SCAN": 12.8, "change_of_the_vacuum_level_from_the_clean_face's_in_r²SCAN_eV": -0.8}, "lines": [{"line": "Si 2p3/2", "atom": "Si1", "which_is": "Si in C4H12NSi, bonded to 2 H and N, and to Si of the surface", "atoms_like_it_with_itself": 1, "bond_lengths_ang": {"H": [1.48, 1.48], "N": [1.88], "surface Si": [2.32]}, "height_over_the_clean_face's_outermost_heavy_atom_ang": 1.8, "binding_energy_eV": {"r²SCAN": 106.16, "HSE06": 106.2, "PBEsol": 106.05}, "shifts": [{"from": "the substrate's own line", "eV": {"r²SCAN": 1.91, "HSE06": 1.9, "PBEsol": 1.71}, "initial-state_part_in_r²SCAN_eV": 1.02, "final-state_part_in_r²SCAN_eV": 0.89}, {"from": "free SiH2(NEt2)2's Si bonded to 2 H and 2 N", "eV": {"r²SCAN": 0.04, "HSE06": 0.04, "PBEsol": -0.01}, "initial-state_part_in_r²SCAN_eV": 2.18, "final-state_part_in_r²SCAN_eV": -2.14}], "in_r²SCAN": {"bader_charge_without_and_with_the_hole_e": [1.74, 1.05], "species'_gain_of_bader_electrons_with_the_hole": 0.7, "correction_for_the_hole's_images_already_included_eV": 1.41}}, {"line": "N 1s", "atom": "N2", "which_is": "N in C4H10N, bonded to 2 C, and to Si of the surface", "atoms_like_it_with_itself": 1, "bond_lengths_ang": {"C": [1.46, 1.46], "surface Si": [1.74]}, "height_over_the_clean_face's_outermost_heavy_atom_ang": 1.4, "binding_energy_eV": {"r²SCAN": 402.86, "HSE06": 402.81, "PBEsol": 402.97}, "shifts": [{"from": "free SiH2(NEt2)2's N bonded to 2 C and Si", "eV": {"r²SCAN": -0.68, "HSE06": -0.76, "PBEsol": -0.74}, "initial-state_part_in_r²SCAN_eV": 1.21, "final-state_part_in_r²SCAN_eV": -1.89}], "in_r²SCAN": {"bader_charge_without_and_with_the_hole_e": [-1.56, -1.35], "species'_gain_of_bader_electrons_with_the_hole": 0.27, "correction_for_the_hole's_images_already_included_eV": 1.44}}, {"line": "C 1s", "atom": "C3", "which_is": "C in C4H10N, bonded to 2 H, N and C", "atoms_like_it_with_itself": 2, "bond_lengths_ang": {"H": [1.1, 1.1], "N": [1.46], "C": [1.52]}, "height_over_the_clean_face's_outermost_heavy_atom_ang": 2.6, "binding_energy_eV": {"r²SCAN": 290.48, "HSE06": 290.46, "PBEsol": 290.46}, "shifts": [{"from": "free SiH2(NEt2)2's C bonded to 2 H, N and C", "eV": {"r²SCAN": -0.68, "HSE06": -0.74, "PBEsol": -0.73}, "initial-state_part_in_r²SCAN_eV": 0.85, "final-state_part_in_r²SCAN_eV": -1.53}], "in_r²SCAN": {"bader_charge_without_and_with_the_hole_e": [0.42, -0.75], "species'_gain_of_bader_electrons_with_the_hole": 0.27, "range_of_the_like_atoms'_initial-state_shifts_from_this_one_eV": [0.0, 0.16], "correction_for_the_hole's_images_already_included_eV": 1.56}}, {"line": "N 1s", "atom": "N4", "which_is": "N in C4H12NSi, bonded to 2 C and Si, and to Si of the surface", "atoms_like_it_with_itself": 1, "bond_lengths_ang": {"C": [1.51, 1.51], "Si": [1.88], "surface Si": [1.96]}, "height_over_the_clean_face's_outermost_heavy_atom_ang": 1.5, "binding_energy_eV": {"r²SCAN": 405.12, "HSE06": 405.21, "PBEsol": 405.15}, "shifts": [{"from": "free SiH2(NEt2)2's N bonded to 2 C and Si", "eV": {"r²SCAN": 1.58, "HSE06": 1.64, "PBEsol": 1.45}, "initial-state_part_in_r²SCAN_eV": 3.67, "final-state_part_in_r²SCAN_eV": -2.09}], "in_r²SCAN": {"bader_charge_without_and_with_the_hole_e": [-1.61, -1.38], "species'_gain_of_bader_electrons_with_the_hole": 0.43, "correction_for_the_hole's_images_already_included_eV": 1.44}}, {"line": "C 1s", "atom": "C5", "which_is": "C in C4H12NSi, bonded to 3 H and C", "atoms_like_it_with_itself": 2, "bond_lengths_ang": {"H": [1.09, 1.09, 1.09], "C": [1.51]}, "height_over_the_clean_face's_outermost_heavy_atom_ang": 1.7, "binding_energy_eV": {"r²SCAN": 290.22, "HSE06": 290.21, "PBEsol": 290.12}, "shifts": [{"from": "free SiH2(NEt2)2's C bonded to 3 H and C", "eV": {"r²SCAN": 0.02, "HSE06": -0.01, "PBEsol": -0.11}, "initial-state_part_in_r²SCAN_eV": 1.57, "final-state_part_in_r²SCAN_eV": -1.55}], "in_r²SCAN": {"bader_charge_without_and_with_the_hole_e": [0.05, -1.13], "species'_gain_of_bader_electrons_with_the_hole": 0.23, "range_of_the_like_atoms'_initial-state_shifts_from_this_one_eV": [0.0, 0.2], "correction_for_the_hole's_images_already_included_eV": 1.47}}, {"line": "C 1s", "atom": "C6", "which_is": "C in C4H12NSi, bonded to 2 H, N and C", "atoms_like_it_with_itself": 2, "bond_lengths_ang": {"H": [1.09, 1.09], "N": [1.51], "C": [1.51]}, "height_over_the_clean_face's_outermost_heavy_atom_ang": 2.1, "binding_energy_eV": {"r²SCAN": 291.16, "HSE06": 291.18, "PBEsol": 291.08}, "shifts": [{"from": "free SiH2(NEt2)2's C bonded to 2 H, N and C", "eV": {"r²SCAN": 0.0, "HSE06": -0.02, "PBEsol": -0.11}, "initial-state_part_in_r²SCAN_eV": 1.78, "final-state_part_in_r²SCAN_eV": -1.78}], "in_r²SCAN": {"bader_charge_without_and_with_the_hole_e": [0.26, -0.82], "species'_gain_of_bader_electrons_with_the_hole": 0.36, "range_of_the_like_atoms'_initial-state_shifts_from_this_one_eV": [0.0, 0.24], "correction_for_the_hole's_images_already_included_eV": 1.49}}, {"line": "C 1s", "atom": "C7", "which_is": "C in C4H10N, bonded to 3 H and C", "atoms_like_it_with_itself": 2, "bond_lengths_ang": {"H": [1.09, 1.09, 1.09], "C": [1.52]}, "height_over_the_clean_face's_outermost_heavy_atom_ang": 2.8, "binding_energy_eV": {"r²SCAN": 289.5, "HSE06": 289.47, "PBEsol": 289.47}, "shifts": [{"from": "free SiH2(NEt2)2's C bonded to 3 H and C", "eV": {"r²SCAN": -0.7, "HSE06": -0.75, "PBEsol": -0.76}, "initial-state_part_in_r²SCAN_eV": 0.74, "final-state_part_in_r²SCAN_eV": -1.44}], "in_r²SCAN": {"bader_charge_without_and_with_the_hole_e": [-0.04, -1.09], "species'_gain_of_bader_electrons_with_the_hole": 0.19, "range_of_the_like_atoms'_initial-state_shifts_from_this_one_eV": [0.0, 0.23], "correction_for_the_hole's_images_already_included_eV": 1.59}}, {"line": "Si 2p3/2", "atom": "Si8", "which_is": "surface Si bonded to 3 Si, and to N of the species", "atoms_like_it_with_itself": 1, "bond_lengths_ang": {"Si": [2.37, 2.41, 2.42], "species N": [1.74]}, "height_over_the_clean_face's_outermost_heavy_atom_ang": -0.2, "binding_energy_eV": {"r²SCAN": 104.57, "HSE06": 104.61, "PBEsol": 104.63}, "shifts": [{"from": "the substrate's own line", "eV": {"r²SCAN": 0.32, "HSE06": 0.31, "PBEsol": 0.29}, "initial-state_part_in_r²SCAN_eV": 0.1, "final-state_part_in_r²SCAN_eV": 0.22}], "in_r²SCAN": {"bader_charge_without_and_with_the_hole_e": [0.95, -0.14], "correction_for_the_hole's_images_already_included_eV": 1.29}}, {"line": "Si 2p3/2", "atom": "Si9", "which_is": "surface Si bonded to 3 Si, and to N of the species", "atoms_like_it_with_itself": 1, "bond_lengths_ang": {"Si": [2.35, 2.38, 2.39], "species N": [1.96]}, "height_over_the_clean_face's_outermost_heavy_atom_ang": -0.4, "binding_energy_eV": {"r²SCAN": 105.14, "HSE06": 105.23, "PBEsol": 105.16}, "shifts": [{"from": "the substrate's own line", "eV": {"r²SCAN": 0.89, "HSE06": 0.94, "PBEsol": 0.82}, "initial-state_part_in_r²SCAN_eV": 0.8, "final-state_part_in_r²SCAN_eV": 0.09}], "in_r²SCAN": {"bader_charge_without_and_with_the_hole_e": [0.27, -0.6], "correction_for_the_hole's_images_already_included_eV": 1.28}}, {"line": "Si 2p3/2", "atom": "Si10", "which_is": "surface Si bonded to 3 Si, and to Si of the species", "atoms_like_it_with_itself": 1, "bond_lengths_ang": {"Si": [2.35, 2.36, 2.39], "species Si": [2.32]}, "height_over_the_clean_face's_outermost_heavy_atom_ang": -0.4, "binding_energy_eV": {"r²SCAN": 104.36, "HSE06": 104.43, "PBEsol": 104.46}, "shifts": [{"from": "the substrate's own line", "eV": {"r²SCAN": 0.12, "HSE06": 0.13, "PBEsol": 0.12}, "initial-state_part_in_r²SCAN_eV": 0.01, "final-state_part_in_r²SCAN_eV": 0.11}], "in_r²SCAN": {"bader_charge_without_and_with_the_hole_e": [0.01, -1.49], "correction_for_the_hole's_images_already_included_eV": 1.29}}], "agreement_of_the_functionals": {"shifts_whose_sign_they_agree_on": 8, "shifts_whose_sign_they_disagree_on": 0, "other_shifts_within_0.1_eV_of_zero_in_one_or_more": 3, "their_mean_span": "0.09 eV, or 15% of the shifts' mean size"}, "clean_face's_top_atoms'_binding_energies_in_r²SCAN_eV": ["Si bonded to 3 Si, 0.0 Å deep: 103.74", "Si bonded to 4 Si, 1.5 Å deep: 104.27", "Si bonded to 3 Si, 0.7 Å deep: 104.46"], "structure": {"about": "In Å, with z along the outward normal. The atoms with lines are numbered, and the rest of the species and the slab's nearest atoms follow.", "cell_ang": [[15.375, 0.0, 0.0], [0.0, 15.375, 0.0], [0.0, 0.0, 24.0]], "atoms": ["Si1 0.00 0.00 0.00", "N2 -3.61 -1.19 -0.43", "C3 -4.11 -0.56 0.80", "N4 0.16 1.85 -0.33", "C5 -0.91 4.12 -0.09", "C6 -0.96 2.65 0.28", "C7 -5.63 -0.53 0.94", "Si8 -3.81 -0.45 -1.99", "Si9 -0.01 1.73 -2.28", "Si10 -0.01 -0.66 -2.23", "H 1.18 -0.33 0.83", "H -1.23 -0.12 0.81", "C -3.17 -2.56 -0.29", "C -4.26 -3.58 0.03", "H -6.06 0.10 0.16", "H -6.06 -1.53 0.85", "H -5.91 -0.11 1.90", "H -3.74 0.47 0.84", "H -3.66 -1.09 1.64", "H -2.67 -2.86 -1.22", "H -2.40 -2.61 0.50", "H -5.05 -3.54 -0.72", "H -4.72 -3.39 1.00", "H -3.85 -4.59 0.05", "C 1.67 2.52 1.60", "C 1.51 2.37 0.10", "H 1.44 1.60 2.13", "H 1.06 3.33 2.00", "H 2.72 2.77 1.81", "H 1.68 3.32 -0.41", "H 2.25 1.66 -0.28", "H -1.90 2.21 -0.07", "H -0.93 2.51 1.37", "H -0.07 4.65 0.37", "H -0.85 4.25 -1.17", "H -1.84 4.60 0.24", "Si 1.93 2.43 -3.39", "Si -2.00 -1.20 -3.33", "Si 2.02 -1.21 -3.30", "Si -2.06 2.40 -3.27", "Si -5.69 -1.20 -3.29", "Si -3.89 1.96 -1.80", "Si 3.91 1.47 -2.60", "Si -3.85 -6.15 -2.56", "Si -7.63 1.92 -1.89", "Si -5.88 -5.27 -3.30", "Si -7.70 -0.30 -2.57", "Si 3.83 -0.73 -1.83", "Si -1.82 -5.27 -3.30", "Si -2.05 6.46 -3.29", "Si -1.93 0.62 -4.81", "Si 1.90 0.55 -4.85", "Si -1.93 -3.25 -4.56", "Si -0.02 7.35 -2.56", "Si -1.94 4.42 -4.53", "Si -5.75 0.63 -4.79"]}, "run_times": ["the ground state of a slab in VASP, in PBEsol and then r²SCAN, with its answer to a field (177 atoms): 1,530 s on 32 vCPUs (Intel Xeon).", "the ground state of a slab in VASP, in PBEsol and then r²SCAN and then HSE06 (177 atoms): 2,950 s on 16 vCPUs (AMD EPYC).", "a core hole of a slab in VASP, in PBEsol and then r²SCAN, 10 runs (177 atoms): 404 to 1,043 s each on 32 vCPUs (AMD EPYC, Intel Xeon).", "a core hole of a slab in VASP, in PBEsol and then r²SCAN and then HSE06, 10 runs (177 atoms): 1,671 to 3,339 s each on 16 vCPUs (AMD EPYC, Intel Xeon)."]}